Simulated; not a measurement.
{"formula": "ZrRhAu", "space_group": "I4mm", "property": "plasma frequency and Fermi velocity", "method": {"name": "r²SCAN", "program": "The DFT code and BoltzTraP2 26.3.1", "known_error": "In our tests on 28 metals, its plasma frequencies missed the measured ones by 13% in the median and were mostly too high, most of all in the magnets Fe and FeSn, at 1.7 and 2.6 times the measured."}, "notes": ["BoltzTraP2 interpolated the bands from 840 irreducible k-points. The sums over the Fermi surface are at 300 K, without spin–orbit coupling. The plasma frequency is Drude's, unscreened. All electrons are taken to have one mean free path λ, which isn't calculated. Correlations that make electrons heavier are left out."], "values": {"plasma_frequency_eV": 3.26, "rms_fermi_velocity_1e5_m_per_s": 3.08, "resistivity_times_mean_free_path_1e-16_ohm_m2": 16.4, "lowest_plasma_frequency_eV": 2.7, "highest_plasma_frequency_eV": 3.5, "resistivity_times_mean_free_path_along_best_axis_1e-16_ohm_m2": 14.2, "resistivity_times_mean_free_path_along_worst_axis_1e-16_ohm_m2": 24.2}, "structure": {"cell": {"a": 3.444, "c": 8.897}, "sites": [["Zr", "2a", 0, 0, 0], ["Rh", "2a", 0, 0, 0.3546], ["Au", "2a", 0, 0, 0.6756]], "relaxed_in": "r²SCAN", "starting_structure": "a calculated one from the Alexandria database"}, "ground_state": {"method": "r²SCAN", "program": "dft", "energy_above_hull_meV_per_atom": 40, "magnetic_order": "none"}, "notes_on_the_results": {"notes": ["The plasma frequency is 3.50 eV in the ab plane and 2.70 along c, with a root mean square of 3.26. On their own k-mesh, these sums have 0.75 states per eV and atom at the Fermi level.", "The resistivity times λ is 14.2 × 10⁻¹⁶ Ω m² in the ab plane and 24.2 along c, with a harmonic mean of 16.4."]}, "run_times": {"this_property": ["r²SCAN single point with band energies, 5 runs (3 atoms, 864 k-points): from 8 s (bands at 153 k-points) to 19 s (bands at 840 k-points) on 4 vCPUs (AMD EPYC), summing to 66 s.", "BoltzTraP2, band interpolation and Boltzmann transport, 3 runs (3 atoms, 2 bands): from 7 s (153 irreducible k-points) to 10 s (840 irreducible k-points) on 4 vCPUs (Intel Xeon), summing to 25 s.", "Together these used 6.1 vCPU-minutes."]}}